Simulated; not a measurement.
{"fragment": "IrF4", "formula": "IrF4", "face": "IrAl(110)", "about": "Part of a network of reactions for the thermal atomic layer deposition of IrAl on itself. The slab was cut from the crystal at rev-vdW-DF2's lattice (a = 3.006 Å), and is 6.5 Å thick, with its lowest 50% of atoms held and Al and Ir outermost. In rev-vdW-DF2 it had the lowest surface energy, by only 1 to 3%, of 8 endings of 5 low-index faces that aren't polar, each in its smallest cell, at chemical potentials midway between those of the film's equilibria with its two neighbouring solids. In rev-vdW-DF2's tests of this slab with Cl, CO and an adatom, a finer k-mesh than the energies' moved an energy of adsorption by up to 0.04 eV (2.2%), a wider cell (where the site was the same) by 0.02 eV (1.0%), and more held layers by 0.08 eV (4.1%), where the percentages are of those energies' mean size.", "method": "Plane-wave PAW DFT. rev-vdW-DF2 made the structures and vibrations, from starts that learned potentials proposed, and r²SCAN+rVV10, optB88-vdW and RPBE are single points on those structures. optB88-vdW is close kin to rev-vdW-DF2, so their agreement shows little, and RPBE has no dispersion, so it binds large fragments too weakly. A star marks what is adsorbed. Each fragment is alone in its cell on a clean face, where a film that grows is crowded and rough. Energies are electronic, with no zero-point energy unless they say so. The slab is Al32Ir32, with its lowest 32 atoms held, in a cell of 1.02 nm² by 22.5 Å, with a dipole correction. Its k-mesh is 2×2 shifted for structures and 3×3 for energies, which are extrapolated from a Gaussian smearing of 0.2 eV. Each energy had a search for lower electronic states. rev-vdW-DF2's also tested for a magnet, and the other methods have spin only where it found one. Free molecules and solids were relaxed in rev-vdW-DF2 too, in cells and meshes of their own, and each method has one cutoff for them and the slab. Atoms count as bonded within 1.22 times the sum of their covalent radii plus 0.1 Å, and hollows of different stacking aren't told apart. Wavenumbers are with the slab held still, so by the reduced mass the stretch of a bond to one of its atoms is too low, by up to about half where that atom is much the lighter.", "search": "The learned potential PET-MAD relaxed 64 starts, which were made by docking it at random sites. It then tried 32 changes to the lowest. Another learned potential relaxed 96 more starts. DFT relaxed 2 of the proposed structures.", "known_errors": ["Against 9 binding energies of H, O and small molecules on Ru, Rh and Ir, derived from measurements, the mean absolute error was 0.33 eV (29% of the mean size) in rev-vdW-DF2, 0.49 (43%) in r²SCAN+rVV10, 0.33 (29%) in optB88-vdW and 0.29 (25%) in RPBE. In rev-vdW-DF2, all of them were too strong. RPBE's error is mostly that of NH₃ and two alkanes, which it binds too weakly or not at all. In rev-vdW-DF2, 7 differences between them of over 0.2 eV (0.61 on average) were 25% off, and 100% had the right sign. So rev-vdW-DF2 missed our pass mark (0.2 eV and 25%, with differences under 50% off and 85% right in sign). Trends between faces are barely tested. No measured case had a halogen, a precursor or a large ligand, or was on Mo or a compound.", "In all 26 whole reactions that were checked against tabulated enthalpies (of metal halides, carbonyls and RuO₄), all four methods put the way from the gaseous precursor to the film too far uphill, by a mean 1.6 to 1.9 eV a molecule (47% to 57% of the mean size). Their spread doesn't show this error, and how it's shared among the steps is unknown.", "A random 75 early fragments were searched again, about three times as hard and from another seed. In rev-vdW-DF2 that found a state over 0.1 eV lower (3% of a mean formation energy) in 6 of them, by at most 0.8 eV. The larger ones among them had had about 50 to 65 starts on PET-MAD, where later ones have 112."], "first_starts_that_became_something_else_on_PET-MAD": {"IrF3* + F*": 5, "IrF2* + 2 F*": 1, "IrF* + 3 F*": 1}, "adsorption_energy_eV": {"reaction": "IrF4(g) → IrF4*", "unpaired_electrons_in_the_gas": 3, "rev-vdW-DF2": -5.01, "r²SCAN+rVV10": -5.12, "optB88-vdW": -5.32, "RPBE": -3.6, "range": "1.72 eV, 36% of their mean size (0.31 eV without RPBE)", "signs": "agree"}, "formation_energy_eV": {"reaction": "Ir(solid) + 4 HF(g) → IrF4* + 2 H2(g)", "rev-vdW-DF2": -0.23, "r²SCAN+rVV10": -0.5, "optB88-vdW": -0.87, "RPBE": 0.76, "range": "1.63 eV, 276% of their mean size (0.64 eV without RPBE)", "signs": "differ, but only by RPBE's"}, "desorption": {"about": "Whole, by detailed balance with an ideal gas, assuming that every collision sticks with no barrier, on 15 sites a nm². It may react sooner. The adsorbate's atoms vibrate harmonically on a rigid slab, with imaginary modes and those under 50 cm⁻¹ raised to that, which understates the entropy of what is loosely bound.", "°C": [200, 300, 400], "rev-vdW-DF2_zero_point_change_on_adsorbing_eV": 0.02, "free_energy_of_adsorption_at_10_Pa_eV": {"rev-vdW-DF2": [-3.56, -3.27, -2.98], "r²SCAN+rVV10": [-3.67, -3.38, -3.09], "optB88-vdW": [-3.87, -3.58, -3.29], "RPBE": [-2.16, -1.86, -1.58]}, "log10_rate_constant_per_s": {"rev-vdW-DF2": [-34.3, -25.1, -18.7], "r²SCAN+rVV10": [-35.4, -26.1, -19.6], "optB88-vdW": [-37.5, -27.8, -21.0], "RPBE": [-19.3, -12.7, -8.2], "range": [18.2, 15.1, 12.8], "range_without_RPBE": [3.2, 2.7, 2.3]}}, "in_rev-vdW-DF2": {"bonded": "Ir to 1 Ir; F to 1 Al (×4)", "bonds_to_the_slab_Å": {"Ir1–Ir(s)": [2.5], "F2–Al(s)": [1.87], "F3–Al(s)": [1.87], "F4–Al(s)": [1.87], "F5–Al(s)": [1.87]}, "own_bonds_Å": {"Ir1–F2": 2.06, "Ir1–F3": 2.06, "Ir1–F4": 2.06, "Ir1–F5": 2.06}, "bader_charge_e": -2.05, "bader_charges_e": {"Ir1": 1.01, "F2": -0.77, "F3": -0.77, "F4": -0.77, "F5": -0.77}, "work_function_eV": {"clean": 5.22, "with_it": 5.42}, "d_band_centre_of_the_bonded_atoms_when_clean_eV": -1.69, "largest_move_of_a_slab_atom_Å": 0.32, "wavenumbers_cm-1": "69 81 124 168 177 196 239 316 320 357 368 405 407 427 429", "poses_and_their_eV_above_it_on_the_structures_mesh": [["Ir to 1 Ir; F to 1 Al (×4)", 0.0], ["Ir to 1 Al and 2 Ir; F to 1 Al (×3)", 1.07]], "structure_Å": "Ir1 0.00 0.00 2.14; F2 2.05 0.20 2.10; F3 0.50 -2.00 2.10; F4 -2.05 -0.20 2.10; F5 -0.50 2.00 2.10; Ir(s) 0.00 0.00 -0.36; Al(s) 2.61 0.03 0.32; Al(s) 0.84 -2.47 0.32; Al(s) -2.61 -0.03 0.32; Al(s) -0.84 2.47 0.32"}, "run_times": ["a search for a fragment's poses with the learned potential PET-MAD (69 atoms): 146 s on 16 vCPUs (AMD EPYC).", "relaxations with a learned potential, and not DFT (69 atoms): 13 s on one shared H100.", "rev-vdW-DF2 relaxation of a slab, 3 runs (64 to 69 atoms): 18 to 264 s each on 16 vCPUs (AMD EPYC, Intel Xeon).", "rev-vdW-DF2 single point on a slab, with a search for lower electronic states, 3 runs (64 to 69 atoms): 18 to 771 s each on 16 vCPUs (AMD EPYC, Intel Xeon).", "r²SCAN+rVV10 single point on a slab, with a search for lower electronic states, 2 runs (64 to 69 atoms): 67 to 100 s each on 16 vCPUs (AMD EPYC, Intel Xeon).", "optB88-vdW single point on a slab, with a search for lower electronic states, 2 runs (64 to 69 atoms): 24 to 33 s each on 16 vCPUs (AMD EPYC).", "RPBE single point on a slab, with a search for lower electronic states, 2 runs (64 to 69 atoms): 18 to 20 s each on 16 vCPUs (AMD EPYC).", "rev-vdW-DF2 force constants of an adsorbate by finite differences in the DFT code (69 atoms): 225 s on 16 vCPUs (AMD EPYC)."]}